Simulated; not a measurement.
{"material": "amorphous Si₃N₄", "defect": "Ir in place of Si", "method": "These results are calculated by density functional theory, in the hybrid HSE06 unless a key names another functional. The film is modelled by 6 periodic cells, with no surface, which were chosen from 32 for a low energy, a wide gap and few dangling bonds. First learned NEP potentials quenched them from the melt at about 20 K/ps and a chosen density, with springs against gas molecules, and the learned PET-MAD-S 1.6 annealed those. r²SCAN then aged each by keeping whichever of over 100 local disturbances lowered it, and r²SCAN+rVV10 relaxed it to zero stress. Plain r²SCAN then relaxed its atoms once more. Each site is a random Si atom of a cell. The film only relaxes about the defect, and isn't melted or annealed with it, so an impurity that was there during growth may be bonded otherwise. Our plane-wave PAW DFT code relaxed each charge at fixed volume and spin, first in r²SCAN (500 eV) from distorted starts and from the neighbouring charges' structures, and then in HSE06 (450 eV) from the best of those, at Γ. Spin–orbit coupling and zero-point motion are left out. Charged cells have Kumagai and Oba's correction, and vertical levels that of Gake et al., both in our own code, with the film's dielectric constants from perturbation theory in r²SCAN, at Γ in one to three of its cells.", "known_error": "In our tests, mostly on vacancies, H and main-group guests in oxides and nitrides, a site's thermodynamic level in HSE06 moved by 0.05 eV in VASP at the same structures (root mean square), by 0.2 in a cell four times as large, and by 0.2 with 60% more starts, which moved a mean of six sites by 0.1. Most hardly moved, and a few by 1 eV or more. Those starts moved HSE06's vertical levels by 0.4 eV, and formation energies in both HSE06 and r²SCAN by 0.2, apart from two sites in Si₃N₄. Where we compared them, HSE06's gaps of such cells lay from about 1.5 eV under measured ones (SiO₂ and AlN) to about 1 over (Nb₂O₅), so whether a level near an edge is in a real film's gap isn't settled.", "check_against_measurements": "We found no measured level of an identified defect in an amorphous nitride. In HSE06, eleven vertical levels in amorphous oxides were 0.9 eV from measured absorption, photoemission and detrapping energies (root mean square), which misses our bar of 0.6, though an absorption also has the attraction that these leave out. The error in a change was 1.2 eV, against 2.1 for predicting none. HSE06's thermodynamic levels in two silicate glasses failed against redox potentials in melts: under 80% of pairs were in order, and changes were worse than predicting none. A melt compensates each charge and these cells don't, and the errors follow the defect's charge, by about 1 eV for each unit.", "definitions": "A level is the Fermi level at which two relaxed charges are equal in energy, whatever barrier lies between them. A vertical level keeps the atoms of its first charge, and has no attraction between electron and hole. Each method's edges are its own highest filled and lowest empty levels of the same cell with nothing added. They can be tail states, and they and the film's own traps can lie on the miscoordinated atoms that a fast quench leaves. U is the level at which a charge gains an electron less that at which it loses one. It is given only at sites where every carrier is on or beside the defect, and the spin on the Ir changes in both steps with no bond between anions made or broken, so its mean needn't be the difference of the mean levels. A carrier counts as spread if under about half of it lies in a sphere of 15 atoms' volume. So small a cell can't hold a shallow, hydrogen-like state. A state with no unpaired electron is spin-restricted. Each method has its own state of each charge, which is the lowest that it found, except that one with a spread carrier has to be 0.7 eV lower to count, and one with a carrier trapped elsewhere 0.5 eV. Charges that weren't tried can be lower, as the film itself can trap further carriers. A bond is any contact within 0.45 Å of the covalent radii's sum that no third atom bridges at over 80°. Formation energies have the Fermi level at the method's own valence edge, and exchange atoms with fcc Ir and Si. They leave out what the glass itself gained, where undoing the defect shows a gain. If the Ir held all the change, its formal valence would be the charge plus 4. An atom's spin or share is that in its Voronoi cell.", "charges_tried": ["+1", "0", "−1", "−2", "−3"], "site": "4 of 6", "place_angstrom": [2.68, 7.22, 7.19], "bonds_of_the_Si_that_was_there_in_r2scan": "N at 1.71, N at 1.73, N at 1.79, N at 1.80 Å", "the_host_cells_atoms_by_number_of_bonds_in_r2scan": {"N": {"2": 3, "3": 56, "4": 5}, "Si": {"4": 46, "5": 2}}, "structure_before_relaxing_made_from_the_r2scan_host": {"lattice_angstrom": [[10.895, -0.11, -0.23], [-0.111, 10.593, 0.037], [-0.231, 0.037, 10.568]], "positions_angstrom": {"N1": [8.18, 4.23, 0.93], "N2": [6.52, 0.1, 9.46], "N3": [7.82, 9.2, 4.79], "N4": [3.16, 2.53, 0.58], "N5": [0.16, 4.86, 8.09], "N6": [5.73, 0.32, 6.84], "N7": [5.23, 3.56, 2.25], "N8": [5.9, 0.13, 4.06], "N9": [1.57, 10.33, 7.78], "N10": [7.11, 6.58, 0.59], "N11": [5.29, 4.15, 7.15], "N12": [2.09, 9.65, 10.44], "N13": [7.27, 9.54, 2.02], "N14": [4.32, 7.58, 6.56], "N15": [3.23, 3.65, 5.17], "N16": [2.48, 4.24, 2.72], "N17": [7.47, 2.34, 8.16], "N18": [1.25, 0.19, 2.22], "N19": [9.86, 2.35, 6.88], "N20": [9.54, 6.27, 9.98], "N21": [8.59, 1.46, 0.4], "N22": [4.88, 6.47, 9.06], "N23": [1.02, 7.09, 6.51], "N24": [9.58, 3.28, 4.01], "N25": [4.81, 5.26, 4.49], "N26": [6.9, 1.74, 2.34], "N27": [1.92, 1.7, 6.45], "N28": [6.91, 8.38, 7.76], "N29": [8.71, 10.39, 7.96], "N30": [4.51, 9.2, 8.72], "N31": [4.66, 8.19, 0.63], "N32": [4.71, 6.1, 1.79], "N33": [8.92, 7.16, 2.11], "N34": [7.29, 5.13, 8.63], "N35": [2.18, 9.92, 4.8], "N36": [9.76, 3.53, 9.56], "N37": [10.87, 2.75, 1.55], "N38": [7.17, 5.26, 3.31], "N39": [8.37, 8.78, 10.25], "N40": [5.85, 2.62, 10.38], "N41": [7.79, 4.11, 5.99], "N42": [1.22, 1.8, 4.05], "N43": [1.27, 2.48, 8.97], "N44": [5.33, 8.03, 3.6], "N45": [9.33, 7.93, 6.5], "N46": [3.6, 4.05, 9.38], "N47": [-0.28, 8.82, 8.97], "N48": [2.66, 8.55, 2.48], "N49": [1.31, 4.8, 0.21], "N50": [10.42, 10.21, 5.78], "N51": [2.99, 6.85, 4.39], "N52": [9.47, 0.51, 3.03], "N53": [5.72, 2.46, 4.88], "N54": [2.82, 5.52, 7.28], "N55": [0.02, 5.5, 2.73], "N56": [2.38, 7.81, 8.79], "N57": [3.78, 1.49, 3.0], "N58": [8.13, 1.24, 5.53], "N59": [3.88, 1.31, 8.79], "N60": [9.49, 5.95, 4.81], "N61": [0.95, 4.51, 5.32], "N62": [0.29, 7.95, 4.06], "N63": [0.25, 8.2, 1.18], "N64": [6.75, 6.78, 5.57], "Si65": [7.53, 9.54, 8.91], "Si66": [2.08, 3.61, 10.06], "Si67": [6.29, 0.96, 5.51], "Si68": [5.5, 5.11, 2.94], "Si69": [5.27, 7.87, 7.98], "Si70": [10.62, 7.15, 2.35], "Si71": [8.03, 5.71, 1.96], "Si72": [4.94, 7.01, 5.02], "Si73": [5.34, 6.65, 0.23], "Si74": [1.35, 0.1, 6.06], "Si75": [7.65, 8.09, 6.18], "Si76": [7.79, 5.53, 4.99], "Si77": [4.2, 5.05, 8.19], "Si78": [5.13, 0.16, 8.33], "Si79": [10.46, 7.28, 5.35], "Si80": [6.63, 3.06, 1.33], "Si81": [-0.21, 3.17, 8.38], "Si82": [4.85, 3.74, 5.55], "Si83": [8.1, 0.59, 1.91], "Si84": [1.75, 2.88, 5.28], "Si85": [2.38, 0.58, 3.5], "Si86": [2.02, 8.28, 4.08], "Si87": [7.11, 1.65, 9.69], "Si88": [3.44, 8.7, 9.91], "Si89": [10.62, 5.05, 9.49], "Si90": [6.99, 3.97, 7.55], "Si91": [8.9, 2.9, 5.45], "Si92": [9.89, 9.35, 7.28], "Si93": [9.53, 2.9, 0.5], "Si94": [7.93, 5.56, 10.0], "Si95": [7.91, 8.21, 1.15], "Si96": [9.12, -0.08, 4.68], "Si97": [0.98, 4.37, 1.87], "Si98": [1.35, 9.15, 8.96], "Si99": [4.19, 7.75, 2.26], "Si100": [3.54, 2.98, 2.14], "Si101": [11.0, 1.32, 2.58], "Si102": [2.93, 5.1, 4.26], "Si103": [5.48, 1.63, 3.37], "Si104": [6.51, 9.3, 3.63], "Si105": [1.56, 9.36, 1.39], "Si106": [1.18, 5.39, 6.84], "Si107": [2.27, 1.35, 8.1], "Si108": [10.42, 4.69, 4.07], "Si109": [8.53, 1.32, 7.27], "Si110": [9.9, 7.98, 10.1], "Si111": [4.21, 2.55, 9.93], "Ir112": [2.68, 7.22, 7.19]}}, "gap_in_hse06_ev": 4.14, "gap_in_r2scan_ev": 3.26, "levels": [{"charges": "+1/0", "above_valence_edge_in_hse06_ev": 0.7, "below_conduction_edge_in_hse06_ev": 3.43, "above_valence_edge_in_r2scan_ev": 0.28}, {"charges": "0/−1", "above_valence_edge_in_hse06_ev": 1.7, "below_conduction_edge_in_hse06_ev": 2.44, "above_valence_edge_in_r2scan_ev": 1.24}, {"charges": "−1/−2", "above_valence_edge_in_hse06_ev": 3.52, "below_conduction_edge_in_hse06_ev": 0.62, "above_valence_edge_in_r2scan_ev": 2.83}, {"charges": "−2/−3", "above_valence_edge_in_hse06_ev": 2.25, "below_conduction_edge_in_hse06_ev": 1.89, "above_valence_edge_in_r2scan_ev": 1.72, "notes_on_hse06": ["Here a carrier lies mainly on the film's atoms beyond the defect's first neighbours at charge −3, in a trap that the film has anyway or that the defect made."]}, {"charges": "−1/−3", "above_valence_edge_in_hse06_ev": 2.89, "below_conduction_edge_in_hse06_ev": 1.25, "above_valence_edge_in_r2scan_ev": 2.27, "notes_on_hse06": ["Here a carrier lies mainly on the film's atoms beyond the defect's first neighbours at charge −3, in a trap that the film has anyway or that the defect made."]}], "vertical_levels": [{"from_charge": "+1", "to_charge": "0", "above_valence_edge_in_hse06_ev": 1.34, "below_conduction_edge_in_hse06_ev": 2.79}, {"from_charge": "0", "to_charge": "+1", "above_valence_edge_in_hse06_ev": -0.03, "below_conduction_edge_in_hse06_ev": 4.17, "notes_on_hse06": ["Here it lies within the valence band."]}, {"from_charge": "0", "to_charge": "−1", "above_valence_edge_in_hse06_ev": 2.37, "below_conduction_edge_in_hse06_ev": 1.77}, {"from_charge": "−1", "to_charge": "0", "above_valence_edge_in_hse06_ev": 1.06, "below_conduction_edge_in_hse06_ev": 3.08}, {"from_charge": "−1", "to_charge": "−2", "above_valence_edge_in_hse06_ev": 4.46, "below_conduction_edge_in_hse06_ev": -0.32, "notes_on_hse06": ["Here it lies within the conduction band."]}, {"from_charge": "−2", "to_charge": "−1", "above_valence_edge_in_hse06_ev": 2.44, "below_conduction_edge_in_hse06_ev": 1.7}], "u_by_charge_in_hse06_ev": {"0": 0.99, "−1": 1.83}, "states_in_hse06": [{"charge": "+1", "unpaired_electrons": 2, "carriers": "on or beside the defect", "lowest_of_the_charges_tried_at_fermi_levels": "below 0.70 eV", "formation_energy_in_r2scan_ev": 4.7, "correction_included_in_hse06_ev": 0.32, "bonds_of_the_added_Ir": "N at 1.88, N at 1.95, N at 1.98, N at 1.98, N at 2.15 Å", "atoms_with_most_spin": [{"atom": "Ir112", "spin": 0.89}, {"atom": "N23", "spin": 0.29, "from_the_added_atom_angstrom": 2.0, "bonds": "Si at 1.69, Si at 1.71, Ir at 1.98 Å"}, {"atom": "N54", "spin": 0.27, "from_the_added_atom_angstrom": 1.9, "bonds": "Si at 1.75, Si at 1.78, Ir at 1.88 Å"}, {"atom": "N56", "spin": 0.24, "from_the_added_atom_angstrom": 2.0, "bonds": "Si at 1.71, Si at 1.79, Ir at 1.95 Å"}], "other_minima": [{"uncorrected_energy_over_this_in_hse06_ev": 0.18, "unpaired_electrons": 0}], "unpaired_electrons_tried_in_either_method": [0, 2, 4], "starts": {"HSE06": 2, "r²SCAN": 19}, "largest_force_ev_per_angstrom": 0.032, "relaxed_positions_of_atoms_that_moved_over_0.15_angstrom": {"N14": [4.63, 7.47, 6.5], "N18": [1.35, 0.06, 2.13], "N23": [0.75, 6.95, 6.54], "N37": [10.79, 2.87, 1.63], "N46": [3.52, 4.01, 9.22], "N48": [2.67, 8.33, 2.46], "N51": [2.79, 6.9, 4.67], "N52": [9.38, 0.61, 3.12], "N56": [2.44, 7.82, 8.65], "N61": [0.85, 4.41, 5.43], "N64": [6.9, 6.76, 5.52], "Si72": [5.25, 6.99, 5.01], "Si85": [2.22, 0.62, 3.39], "Si101": [10.53, 1.96, 3.09], "Ir112": [2.67, 7.38, 6.76]}}, {"charge": "0", "unpaired_electrons": 1, "carriers": "on or beside the defect", "lowest_of_the_charges_tried_at_fermi_levels": "above 0.70 eV and below 1.70 eV", "formation_energy_in_r2scan_ev": 4.98, "bonds_of_the_added_Ir": "N at 1.97, N at 1.97, N at 1.99, N at 2.05, N at 2.19 Å", "atoms_with_most_spin": [{"atom": "Ir112", "spin": 0.55}, {"atom": "N23", "spin": 0.28, "from_the_added_atom_angstrom": 2.0, "bonds": "Si at 1.69, Si at 1.70, Ir at 1.97 Å"}], "unpaired_electrons_tried_in_either_method": [1, 3, 5], "starts": {"HSE06": 1, "r²SCAN": 10}, "largest_force_ev_per_angstrom": 0.039, "relaxed_positions_of_atoms_that_moved_over_0.15_angstrom": {"N14": [4.62, 7.53, 6.49], "N23": [0.75, 6.99, 6.54], "N46": [3.53, 4.04, 9.24], "N51": [2.82, 6.89, 4.64], "Si72": [5.22, 6.98, 5.02], "Si102": [2.84, 5.12, 4.39], "Ir112": [2.65, 7.5, 6.73]}}, {"charge": "−1", "unpaired_electrons": 0, "carriers": "on or beside the defect", "lowest_of_the_charges_tried_at_fermi_levels": "above 1.70 eV and below 2.89 eV", "formation_energy_in_r2scan_ev": 6.22, "correction_included_in_hse06_ev": 0.06, "bonds_of_the_added_Ir": "N at 1.97, N at 1.99, N at 2.07, N at 2.12, N at 2.18 Å", "other_minima": [{"uncorrected_energy_over_this_in_hse06_ev": 0.91, "unpaired_electrons": 2}], "unpaired_electrons_tried_in_either_method": [0, 2, 4], "starts": {"HSE06": 2, "r²SCAN": 19}, "largest_force_ev_per_angstrom": 0.026, "relaxed_positions_of_atoms_that_moved_over_0.15_angstrom": {"N5": [0.28, 4.76, 8.15], "N14": [4.68, 7.57, 6.46], "N23": [0.69, 7.02, 6.62], "N46": [3.52, 4.05, 9.22], "N51": [2.86, 6.86, 4.58], "N54": [2.86, 5.6, 7.1], "N64": [6.91, 6.76, 5.5], "Si72": [5.23, 6.97, 5.0], "Si102": [2.83, 5.1, 4.41], "Ir112": [2.7, 7.51, 6.66]}}, {"charge": "−2", "unpaired_electrons": 1, "carriers": "on or beside the defect", "formation_energy_in_r2scan_ev": 9.05, "correction_included_in_hse06_ev": 0.53, "bonds_of_the_added_Ir": "N at 2.02, N at 2.05, N at 2.16, N at 2.17, N at 2.18, Si at 2.49 Å", "atoms_with_most_spin": [{"atom": "Ir112", "spin": 0.6}, {"atom": "N54", "spin": 0.16, "from_the_added_atom_angstrom": 2.2, "bonds": "Si at 1.67, Si at 1.67, Ir at 2.18 Å"}], "other_minima": [{"uncorrected_energy_over_this_in_hse06_ev": -0.46, "unpaired_electrons": 1, "carriers": "some trapped elsewhere in the film"}, {"uncorrected_energy_over_this_in_hse06_ev": 0.53, "unpaired_electrons": 3, "carriers": "some trapped elsewhere in the film"}], "unpaired_electrons_tried_in_either_method": [1, 3], "starts": {"HSE06": 3, "r²SCAN": 19}, "largest_force_ev_per_angstrom": 0.03, "relaxed_positions_of_atoms_that_moved_over_0.15_angstrom": {"N14": [4.67, 7.6, 6.42], "N23": [0.68, 6.97, 6.61], "N51": [2.86, 6.81, 4.51], "N54": [2.87, 5.42, 7.12], "N64": [6.91, 6.75, 5.5], "Si72": [5.23, 6.97, 5.0], "Si86": [2.0, 8.31, 4.27], "Si102": [2.82, 5.07, 4.39], "Ir112": [2.66, 7.51, 6.54]}}, {"charge": "−3", "unpaired_electrons": 0, "carriers": "some trapped elsewhere in the film", "lowest_of_the_charges_tried_at_fermi_levels": "above 2.89 eV", "formation_energy_in_r2scan_ev": 10.77, "correction_included_in_hse06_ev": 1.08, "bonds_of_the_added_Ir": "N at 1.97, N at 2.00, N at 2.06, N at 2.12, N at 2.19 Å", "trapped_pairs": [{"what": "a pair of electrons", "mainly_on": [{"atom": "Si80", "share": 0.3, "from_the_added_atom_angstrom": 7.6, "bonds": "N at 1.74, N at 1.76, N at 1.80 Å"}, {"atom": "N1", "share": 0.12, "from_the_added_atom_angstrom": 7.7, "bonds": "Si at 1.72, Si at 1.75, Si at 1.79 Å"}]}], "other_minima": [{"uncorrected_energy_over_this_in_hse06_ev": 0.85, "unpaired_electrons": 2}, {"uncorrected_energy_over_this_in_hse06_ev": 1.58, "unpaired_electrons": 0, "carriers": "on or beside the defect"}], "unpaired_electrons_tried_in_either_method": [0, 2, 4], "starts": {"HSE06": 4, "r²SCAN": 18}, "largest_force_ev_per_angstrom": 0.019, "relaxed_positions_of_atoms_that_moved_over_0.15_angstrom": {"N1": [8.72, 4.52, 0.81], "N5": [0.35, 4.74, 8.12], "N7": [4.99, 3.37, 2.51], "N14": [4.71, 7.56, 6.43], "N20": [9.63, 6.37, 9.75], "N23": [0.72, 7.02, 6.6], "N46": [3.48, 4.03, 9.22], "N51": [2.81, 6.82, 4.54], "N54": [2.87, 5.6, 7.1], "N57": [3.68, 1.38, 3.01], "N64": [6.95, 6.77, 5.52], "Si68": [5.57, 4.97, 2.83], "Si72": [5.3, 6.96, 4.98], "Si80": [6.38, 3.26, 1.38], "Si94": [8.08, 5.6, 9.99], "Si100": [3.38, 2.9, 2.21], "Ir112": [2.72, 7.51, 6.62]}}]}